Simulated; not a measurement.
{"formula": "As2O5", "space_group": "P4_12_12", "property": "second-order optical susceptibility", "method": {"name": "the symmetry of the structure as r²SCAN relaxed it, within 0.03 Å", "program": "dft", "known_error": "It is exact for that structure, but the relaxation can lose a weak distortion, and can't find one that the starting structure's symmetry forbids."}, "notes": ["It is zero at low frequency, since the point group allows only d₁₄ = −d₂₅, which Kleinman's symmetry forbids there. At higher frequencies d₁₄ needn't be zero.", "The remaining notes are on the crystal's structure and ground state.", "A measured crystal that otherwise matches it is reported with a distortion to a lower symmetry, which the calculated one lacks.", "The gap in r²SCAN is typically 20 to 30% too narrow, by our tests."], "values": {"powder_d_pm_per_V": 0.0, "largest_d_with_pump_and_harmonic_polarised_alike_pm_per_V": 0.0}, "structure": {"cell": {"a": 8.609, "c": 4.634}, "sites": [["As", "4a", 0.0978, 0.0978, 0], ["As", "4a", 0.7159, 0.7159, 0], ["O", "4a", 0.4444, 0.4444, 0], ["O", "8b", 0.0244, 0.7552, 0.6742], ["O", "8b", 0.1554, 0.264, 0.7692]], "relaxed_in": "r²SCAN", "starting_structure": "a measured one from the Crystallography Open Database"}, "ground_state": {"method": "r²SCAN", "program": "dft", "energy_above_hull_meV_per_atom": 0, "magnetic_order": "none"}}